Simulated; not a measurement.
{"formula": "Zr8ON2", "space_group": "C2/m", "property": "Bader charges", "method": {"name": "r²SCAN, with Bader's analysis of the density", "program": "our DFT code", "known_error": "In our tests on over 100 crystals, our DFT code's and VASP's mean charges of an element differed by 0.01 e in the median, and by about 0.3 e at most, in perchlorates, where our DFT code's match a calculation with all the electrons."}, "notes": ["Sites are numbered by element in the order of the structure's list, and are given only where an element's atoms differ by 0.05 e or more.", "A Bader charge is not an oxidation state: in a salt it's usually smaller, and in an alloy it also counts how the atoms share the space.", "Our own script averages the atoms' charges, and gives any maximum of the density on a bond between two like atoms of a non-metal or metalloid to those atoms.", "Electrons between the atoms, as in an electride, count as an atom's unless the density has a maximum there."], "structure": {"cell": {"a": 10.286, "b": 7.688, "c": 4.88, "beta": 91.27}, "sites": [["Zr", "4i", 0.1741, 0, 0.7341], ["Zr", "4i", 0.3904, 0, 0.2469], ["Zr", "8j", 0.1058, 0.2143, 0.2387], ["O", "2a", 0, 0, 0], ["N", "4i", 0.3858, 0, 0.7399]], "relaxed_in": "r²SCAN", "starting_structure": "a calculated one from the Alexandria database"}, "values": {"mean_charges_e": {"Zr": 0.68, "O": -1.51, "N": -1.97}, "charges_of_unlike_sites_e": {"Zr1": 0.39, "Zr2": 1.23, "Zr3": 0.55}, "mean_basin_volumes_Å3": {"Zr": 19.7, "O": 10.3, "N": 12.7}}, "ground_state": {"method": "r²SCAN", "program": "our DFT code", "energy_above_hull_meV_per_atom": 10, "magnetic_order": "none"}, "run_times": {"this_property": ["Our DFT code, r²SCAN single point with Bader charges (11 atoms, 480 k-points): 18 s on 16 vCPUs (AMD EPYC)."]}}